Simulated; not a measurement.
{"formula": "Pd(AsF6)2", "space_group": "P-1", "property": "dielectric response", "method": {"name": "r²SCAN+rVV10 finite displacements for the vibrations and the Born charges, by forces and Berry phases, and HSE06 perturbation theory for the electronic permittivity, at 0 K, in its magnetic order", "program": "dft", "known_error": "In our tests of this method on magnetic insulators in which HSE06 gave a value, most of them with a U, the electronic permittivity was typically 5% from the measured one (12 crystals, whose mean errors reached 10%), and the static one typically 7% (15, many measured at room temperature, whose mean errors reached 21%), but no tested crystal was made of layers or chains or had a moment on a 4d or 5d metal."}, "notes": ["Perturbation theory here doesn't take r²SCAN with spin, so the electronic permittivity is HSE06's, on the same structure.", "The indices and the reflectance, at normal incidence, hold well below the gap and above the vibrations, and the polarisability is by Clausius and Mossotti's relation. A single permittivity is a mean over directions, and the single index and the reflectance follow from the mean electronic permittivity. The principal indices are listed lowest first, and the birefringence is their spread.", "Tensors have x along a and y in the plane of a and b, and a Born tensor is that of the atom at its site's listed position, with a row for each direction of the field. An element's sites are numbered in the structure's order.", "The listed frequencies are harmonic, at Γ and transverse, with each degenerate set given once. Stability away from Γ wasn't calculated.", "The remaining notes are on the crystal's structure and ground state.", "Without a U, the gap in r²SCAN+rVV10 of a compound with moments on an open d shell can be several times too narrow.", "r²SCAN+rVV10 can choose the wrong magnetic order, or give one to a crystal that really has none."], "structure": {"cell": {"a": 4.863, "b": 5.332, "c": 8.384, "alpha": 105.23, "beta": 90.36, "gamma": 117.65}, "sites": [["Pd", "1a", 0, 0, 0], ["As", "2i", 0.2461, 0.487, 0.7352], ["F", "2i", -0.0205, 0.2812, 0.8583], ["F", "2i", 0.0201, 0.732, 0.4386], ["F", "2i", 0.0623, 0.716, 0.7803], ["F", "2i", 0.4203, 0.2711, 0.721], ["F", "2i", 0.4872, 0.2767, 0.357], ["F", "2i", 0.5082, 0.2775, 0.0643]], "relaxed_in": "r²SCAN+rVV10", "starting_structure": "a calculated one from the Materials Cloud three-dimensional crystals database, as copied in the data set Massive Atomic Diversity"}, "values": {"static_permittivity": 4.37, "electronic_permittivity": 2.26, "ionic_permittivity": 2.11, "refractive_index": 1.5, "principal_refractive_indices": [1.489, 1.504, 1.519], "birefringence": 0.03, "reflectance_below_the_gap": 0.041, "electronic_polarisability_Å3_per_formula_unit": 13.0, "static_permittivity_tensor": [[4.51, 0.05, 0.15], [0.05, 4.81, 0.08], [0.15, 0.08, 3.8]], "electronic_permittivity_tensor": [[2.26, 0, -0.01], [0, 2.31, 0.01], [-0.01, 0.01, 2.22]], "born_charges_e": [{"site": "Pd", "mean": 2.38, "tensor": [[2.44, 0.03, -0.2], [-0.07, 2.64, 0.07], [0.12, 0.05, 2.06]]}, {"site": "As", "mean": 4.23, "tensor": [[4.19, -0.13, 0.42], [0.11, 4.3, 0.01], [-0.39, 0.03, 4.19]]}, {"site": "F1", "mean": -1.03, "tensor": [[-0.67, -0.07, 0.03], [-0.2, -1.55, 0.69], [0.13, 0.52, -0.88]]}, {"site": "F2", "mean": -0.8, "tensor": [[-0.67, -0.02, -0.16], [-0.05, -0.65, -0.08], [-0.17, -0.18, -1.07]]}, {"site": "F3", "mean": -1.06, "tensor": [[-1.38, 0.59, 0.4], [0.54, -0.94, -0.32], [0.48, -0.31, -0.86]]}, {"site": "F4", "mean": -0.76, "tensor": [[-0.87, 0.19, -0.04], [0.19, -0.79, 0.02], [0.05, -0.01, -0.62]]}, {"site": "F5", "mean": -0.77, "tensor": [[-0.72, -0.18, 0.04], [-0.15, -0.83, 0.1], [0.14, 0.2, -0.76]]}, {"site": "F6", "mean": -1.0, "tensor": [[-1.11, -0.39, -0.59], [-0.4, -0.86, -0.46], [-0.3, -0.28, -1.02]]}], "infrared_active_frequencies_cm-1": [79, 94, 105, 173, 177, 200, 239, 252, 286, 342, 346, 351, 375, 396, 405, 487, 504, 595, 721, 728, 747], "permittivity_that_each_adds": [0.14, 0.03, 0.07, 0.21, 0.16, 0.06, 0.02, 0.05, 0.04, 0.2, 0.22, 0.11, 0.13, 0.09, 0.08, 0.1, 0.1, 0.12, 0.07, 0.06, 0.06], "other_optical_frequencies_cm-1": [74, 89, 100, 134, 137, 175, 242, 259, 270, 350, 359, 367, 373, 389, 415, 488, 506, 634, 721, 733, 767], "highest_polar_longitudinal_frequency_cm-1": 786}, "ground_state": {"method": "r²SCAN+rVV10", "program": "dft", "energy_above_hull_meV_per_atom": 0, "magnetic_order": "antiferromagnetic"}, "notes_on_the_results": {"notes": ["Light that passes straight through the layers has indices of 1.504 and 1.519, which differ by 0.015.", "For a field straight across the layers the static permittivity is 3.80. Of the 2.11 that the ions add to the mean permittivity, 0.22 comes from the vibration at 346 cm⁻¹ (kinetic energy 72% F and 27% As), 0.21 from that at 173 cm⁻¹ (57% Pd and 38% F) and 0.20 from that at 342 cm⁻¹ (75% F and 25% As). The lowest vibration that adds 0.1 or more is at 79 cm⁻¹ (72% F and 25% Pd), and adds 0.14. The polar vibrations' mean frequency, weighted by what each adds and taken over inverse squares, is 195 cm⁻¹.", "The lowest optical vibration's kinetic energy is 66% F and 34% As, and the highest one's 77% F and 23% As.", "The structure's symmetry forbids piezoelectricity.", "For comparison, the crystal was relaxed again and calculated wholly in PBEsol, with a U of 3.5 eV on Pd, without dispersion forces. Its volume there is 17.0% larger. That gives a mean electronic permittivity of 2.29 and a static one of 4.25, with the lowest vibration at 53 cm⁻¹. That relaxation, and any run in PBEsol with phonons or Berry phases, count in this record's times, but not in its values."]}, "run_times": {"this_property": ["r²SCAN+rVV10 finite-difference Γ-point phonons with their ground state (30 atoms, 48 k-points, spin-polarised): 84 min on 16 vCPUs (AMD EPYC).", "r²SCAN+rVV10 single point with Berry-phase polarisation, 46 runs (30 atoms, 72 k-points, spin-polarised): 2.7 to 4.3 min each on 16 vCPUs, summing to 2.7 h.", "HSE06 single point (30 atoms, 12 k-points, spin-polarised): 52 s on 16 vCPUs (AMD EPYC).", "HSE06 DFPT permittivity and Born charges with their ground state (30 atoms, 12 k-points, spin-polarised): 15 min on 32 vCPUs (AMD EPYC).", "PBEsol+U single point (30 atoms, 30 k-points, spin-polarised): 9 s on 16 vCPUs (AMD EPYC).", "PBEsol+U relaxation, 3 runs (30 atoms, spin-polarised): from 12 s (30 k-points, 2 steps) to 36 s (30 k-points, 13 steps) on 16 vCPUs (AMD EPYC), summing to 69 s.", "PBEsol+U single point with band energies, 2 runs (30 atoms, 96 k-points, spin-polarised): 27 s (bands at 14 k-points) and 35 s (bands at 68 k-points) on 16 vCPUs (AMD EPYC).", "PBEsol+U DFPT Γ-point phonons, permittivity and Born charges with their ground state (30 atoms, 48 k-points, 64-point k-mesh for the field's response in a reduced basis, spin-polarised): 2.0 h on 16 vCPUs (AMD EPYC).", "Together these used 105 vCPU-hours."]}}